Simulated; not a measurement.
{"film": "amorphous In–Ga–Zn oxide (In:Ga:Zn = 1:3:6)", "defect": "one added H", "series": "Added H atoms in amorphous In–Ga–Zn oxide (In:Ga:Zn = 1:3:6), from site to site", "method": "Plane-wave PAW DFT in our DFT code, at the one k-point (¼, ¼, ¼) and at the film's own fixed lattice. r²SCAN found the structures, with the middle of a smooth cutoff at 330 eV in the searches and then at 540 eV. HSE06, DD-PBE0 and HISS are single points at those structures, at 510 eV. DD-PBE0 has 1/ε∞ = 0.288 of exact exchange, by the film's calculated ε∞, and HISS is a double range-separated hybrid. An even number of electrons was relaxed without spin, and then tested for a lower magnetic state in r²SCAN, but in the hybrids only at saddles with a narrow gap. \"HSE06, relaxed\" is no single point, but has each structure converged again in HSE06. At each charge DFT relaxed starting structures about the site, and for a full shell that stayed there a learned potential proposed more. The lowest form at the site was taken, which needn't be the lowest in the cell. Where hops were searched, it then settled, step by step, into any lower minimum that it reaches with its electrons kept, either over less than 0.2 eV or, if that minimum is no hop away, by a way no higher than its lowest hop. Values are for the settled form unless they say otherwise. H was searched throughout one sphere, of radius 3.5 Å about an O, so its forms lie at different places. At +1 it's a hydroxyl. At −1 it was searched as H⁻ on metal, and separately as a hydroxyl beside two electrons that metals trap within 4.2 Å of the H, and a level takes the lower of those in each method unless it says otherwise. That second search mostly began by drawing two metals together as the O between them made way. It had no learned potential, hops or settling, so how fast its form arises is unknown, and charge 0 wasn't started from it. A hop moves an O or H by over 1.5 Å to another site, or changes what an H is bonded to. It keeps any trapped electrons at every minimum and saddle on its way, and in r²SCAN has a barrier back of at least 0.15 eV. Its barrier is r²SCAN's highest saddle over the start, with no zero-point energy or correction for images. Where it has several, those within 0.1 eV of that one were tested too, and some lower ones, as where its prefactor is large. Its rate adds the waiting time over any of them that lengthens the wait by a quarter or more in some method. An untested one may still be the slowest. A rate is along that one way, and counts no time in any minimum but the start. A hop's end may fall further. A single hop may be undone, so these aren't the activation energies of diffusion. Climbing-image nudged elastic bands (NEBs) ran towards the likeliest neighbouring minima. A saddle was sought at each hump, and any that converged was relaxed down both sides, until saddles, or NEBs with no hump, joined the two ends, or a few rounds had run. The lowest hops found are given, with each sort of end in turn. Rates are from harmonic transition-state theory with quantum modes and no thermal expansion, times Skodje and Truhlar's tunnelling factor for a parabolic barrier. A prefactor is one saddle's rate divided by exp(−barrier/kT), so it includes the zero-point energy, which the barrier leaves out. Every method's rate has r²SCAN's prefactor, in which any other mode within 15 cm⁻¹ of zero counts as 15. The modes are the whole cell's, at the lower cutoff. Structures and charges are r²SCAN's. In, Ga and Zn count as bonded to O within 2.65, 2.35 and 2.5 Å, and to H within 2.45, 2.2 and 2.25. A bond to O is broken or made if it passes that by 0.15 Å on both sides. Coordinates are in Å from the O, the vacant site, the H or the middle of two H.", "film's_making": "The film is modelled by 8 cubic, periodic and stoichiometric cells of 154 atoms, with no surface and no hydrogen of their own. A learned potential cooled each from a melt, at 10 K/ps from 1,900 to 700 K, at no pressure. r²SCAN relaxed the cells to zero pressure, though a cube keeps a shear stress of about 1 GPa, and aged them: it put a vacancy (neutral, and +2) or a proton at each O, or a hydride beside each metal atom, relaxed, undid that and relaxed again, and kept any form that was over 0.04 eV lower with no O–O or metal–metal bond. A wider search can still find lower ones. A sputtered or ALD film isn't made so, and its structure may differ.", "known_errors": "At 34 sites r²SCAN's search was repeated with twice the effort and another seed. Of their 50 lowest barriers, 37 stayed within 0.05 eV. The rest moved by a median of 24%, and three several-fold, mostly as the defect began in another form. At the full cutoff and with opposite finite differences, 12 hops' r²SCAN prefactors moved by 0.08 of a decade (root mean square; 20%), but the harmonic approximation itself wasn't tested. Converged again in cells eight times as large, in r²SCAN at the lower cutoff, 61 barriers moved by 0.10 eV (root mean square; 12% of their mean), and most where the defect rearranges the film widely. Nine more had saddles whose filled level lay over r²SCAN's conduction edge or within 0.3 eV of it, and at least four of those ionised. Even with their electrons kept at the defect, the nine fell by 25% on average (17% in HSE06 at those structures), and two by over 75%. At the same structures, 31 r²SCAN barriers differed in VASP by 0.05 eV (root mean square; 6%). Against the RPA at the same structures, 36 barriers of defects with H were on average 12% lower in r²SCAN, and 7 to 8% in HSE06 and DD-PBE0, while HISS's scattered by 12%. For 24 of bare vacancies, the root mean square difference was 5% in HSE06 and DD-PBE0, 10% in r²SCAN and 14% in HISS. ", "lab_check": "We found no measurement of single hops in a film, or of H⁻'s, so only H⁺'s long-range diffusion was tested. For H⁺ in crystalline In₂O₃, HSE06's diffusivity at 450 °C was 6 times the measured one, within our bar of 30 times, but its activation energy was 44% (0.21 eV) too high, which misses our bar of 25%. In amorphous InGaZnO₄, HSE06's diffusivity (a geometric mean of eight cells) was off from four measured ones by a factor of 12 (from the logarithms' root mean square), within the bar of 30, being about 12 times too low at 100 °C and 19 times too high at 400. Its activation energy was 54% (0.44 eV) over the slope through those four, which misses the bar of 25%, and the other methods' were 46 to 68% over. The search was widened after the first comparison, in which HSE06 had a factor of 14 and 61%. The four are from one study, by way of a later paper's figure, of films rich in H whose ratio we took to be 1:1:1, and don't lie on one line: deuterium's slope up to 200 °C is 0.89 eV, and H's from 300 °C is 1.29. In crystalline ZnO, where we set no bar as measured slopes disagree, HSE06's diffusivity at 300 °C was about 85 times two measured ones, which traps may lower. Models of films' anneals and transistors' drift that were built on like calculations have missed their tests against measurements.", "cell": {"atoms": "In7 Ga21 Zn42 O84", "side_Å": 12.53, "film's_density_g/cm³": 5.44}, "site": "cell 3, site 120, an O that was chosen at random, apart from its cell's others", "charges": [{"charge": "+1", "start": {"hydrogen_is": "a hydroxyl", "hydrogen": [{"nearest_O_Å": 0.969, "next_O_Å": 2.54, "between_those_O_Å": 2.82, "nearest_O's_metals": "Ga at 1.99 Å (4 O), Zn at 2.03 Å (4 O), Zn at 2.15 Å (4 O)", "Bader_charge_e": 0.59}]}, "search": "15 relaxations at neighbouring places, 37 NEBs and 46 saddles", "hops": [{"hop": "the proton moves to another O", "saddles_on_the_way": 1, "H_moves_Å": [1.1], "film's_change": {"furthest_move": "O by 0.93 Å", "move_over_0.5_Å": "3 O and 1 Zn", "bonds_broken": "3 Zn–O", "bonds_made": "2 Zn–O"}, "saddle": {"its_unstable_mode_moves_most": "H", "hydrogen": [{"nearest_O_Å": 1.175, "next_O_Å": 1.27, "between_those_O_Å": 2.35, "nearest_O's_metals": "Ga at 1.89 Å (4 O), Zn at 1.96 Å (4 O), Zn at 2.06 Å (4 O)", "Bader_charge_e": 0.62}], "atoms_within_3.5_Å_of_the_moving_H_xyz": "H 0.00 0.00 0.00; O 0.75 -0.90 0.15; O -0.20 1.25 -0.02; Zn 1.78 0.86 -0.21; Ga 0.31 -1.70 1.80; Ga -1.33 1.73 1.44; Zn 0.89 -2.47 -1.00; Zn -1.27 2.49 -1.18; O -2.70 0.56 1.31; O -1.47 -2.12 1.87; O 0.86 -0.50 3.06; O 2.60 1.50 1.43; O 2.47 1.39 -1.86", "imaginary_wavenumber_cm⁻¹": 797}, "end": {"hydrogen_is": "a hydroxyl", "hydrogen": [{"nearest_O_Å": 0.972, "next_O_Å": 2.52, "between_those_O_Å": 2.83, "nearest_O's_metals": "Ga at 1.99 Å (4 O), Zn at 2.04 Å (4 O), Zn at 2.05 Å (4 O)", "Bader_charge_e": 0.6}]}, "end_over_the_start_eV": {"r²SCAN": 0.24, "HSE06": 0.28, "DD-PBE0": 0.31, "HISS": 0.37, "HSE06, relaxed": 0.29}, "barrier_eV": {"r²SCAN": 0.43, "HSE06": 0.43, "DD-PBE0": 0.47, "HISS": 0.54, "HSE06, relaxed": 0.44}, "barrier's_range_across_methods": {"eV": 0.11, "percent_of_their_mean": 23}, "zero-point_change_eV": -0.13, "rates": {"100 °C": {"prefactor_THz": 730.0, "log10_of_the_rate_per_second": {"r²SCAN": 9.1, "HSE06": 9.0, "DD-PBE0": 8.5, "HISS": 7.6, "HSE06, relaxed": 8.9}, "range_in_decades": 1.4, "H's_rate_over_D's": 3.8}, "250 °C": {"prefactor_THz": 230.0, "log10_of_the_rate_per_second": {"r²SCAN": 10.2, "HSE06": 10.2, "DD-PBE0": 9.8, "HISS": 9.2, "HSE06, relaxed": 10.1}, "range_in_decades": 1.0, "H's_rate_over_D's": 2.8}, "400 °C": {"prefactor_THz": 120.0, "log10_of_the_rate_per_second": {"r²SCAN": 10.9, "HSE06": 10.8, "DD-PBE0": 10.6, "HISS": 10.1, "HSE06, relaxed": 10.8}, "range_in_decades": 0.8, "H's_rate_over_D's": 2.3}}}, {"hop": "the proton moves to another O", "saddles_on_the_way": 1, "H_moves_Å": [1.61], "film's_change": {"furthest_move": "O by 0.96 Å", "move_over_0.5_Å": "2 O", "bonds_broken": "1 Zn–O", "bonds_made": "1 Zn–O"}, "saddle": {"its_unstable_mode_moves_most": "H", "hydrogen": [{"nearest_O_Å": 1.25, "next_O_Å": 1.26, "between_those_O_Å": 2.35, "nearest_O's_metals": "Ga at 1.94 Å (4 O), Zn at 1.96 Å (4 O), Zn at 2.03 Å (4 O)", "Bader_charge_e": 0.6}], "atoms_within_3.5_Å_of_the_moving_H_xyz": "H 0.00 0.00 0.00; O 1.01 0.69 -0.28; O -1.00 0.05 0.75; Ga 0.14 1.48 1.25; Zn 0.16 2.10 -1.47; Zn -1.39 -1.41 2.09; O 0.13 -2.52 1.39; Zn -2.90 0.12 -0.04; Zn 2.91 0.32 -0.55; O -0.89 1.17 -2.69; O -0.23 3.05 0.32; Ga 1.93 -2.15 1.38; O 2.84 -1.55 -0.14; O 1.10 1.65 2.75", "imaginary_wavenumber_cm⁻¹": 1340}, "end": {"hydrogen_is": "a hydroxyl", "hydrogen": [{"nearest_O_Å": 0.971, "next_O_Å": 2.24, "between_those_O_Å": 2.76, "nearest_O's_metals": "Ga at 1.92 Å (4 O), Zn at 2.13 Å (5 O), Zn at 2.23 Å (4 O)", "Bader_charge_e": 0.59}]}, "end_over_the_start_eV": {"r²SCAN": -0.01, "HSE06": 0.0, "DD-PBE0": 0.01, "HISS": 0.03, "HSE06, relaxed": 0.0}, "barrier_eV": {"r²SCAN": 0.75, "HSE06": 0.76, "DD-PBE0": 0.8, "HISS": 0.9, "HSE06, relaxed": 0.77}, "barrier's_range_across_methods": {"eV": 0.15, "percent_of_their_mean": 18}, "zero-point_change_eV": -0.13, "rates": {"100 °C": {"prefactor_THz": 1300.0, "log10_of_the_rate_per_second": {"r²SCAN": 4.9, "HSE06": 4.8, "DD-PBE0": 4.3, "HISS": 3.0, "HSE06, relaxed": 4.7}, "range_in_decades": 2.0, "H's_rate_over_D's": 8.8}, "250 °C": {"prefactor_THz": 190.0, "log10_of_the_rate_per_second": {"r²SCAN": 7.0, "HSE06": 6.9, "DD-PBE0": 6.6, "HISS": 5.6, "HSE06, relaxed": 6.9}, "range_in_decades": 1.4, "H's_rate_over_D's": 3.7}, "400 °C": {"prefactor_THz": 82.0, "log10_of_the_rate_per_second": {"r²SCAN": 8.3, "HSE06": 8.2, "DD-PBE0": 7.9, "HISS": 7.2, "HSE06, relaxed": 8.2}, "range_in_decades": 1.1, "H's_rate_over_D's": 2.7}}}, {"hop": "the proton moves to another O", "saddles_on_the_way": 3, "H_moves_Å": [4.4], "film's_change": {"furthest_move": "O by 1.07 Å", "move_over_0.5_Å": "2 O and 1 Zn", "bonds_broken": "2 Zn–O", "bonds_made": "2 Zn–O"}, "saddle": {"its_unstable_mode_moves_most": "H", "hydrogen": [{"nearest_O_Å": 1.177, "next_O_Å": 1.32, "between_those_O_Å": 2.49, "nearest_O's_metals": "Ga at 1.93 Å (4 O), Ga at 2.02 Å (5 O), Zn at 2.03 Å (4 O)", "Bader_charge_e": 0.62}], "atoms_within_3.5_Å_of_the_moving_H_xyz": "H 0.00 0.00 0.00; O -0.62 -0.80 0.60; O 0.81 0.79 -0.68; Zn 1.25 -1.26 1.26; Zn -0.07 0.15 -2.52; Ga -1.12 -2.25 -0.56; Zn -0.24 2.45 -0.90; O -0.31 -1.68 -2.11; Ga -1.77 -0.05 2.09; O -1.55 1.24 -1.95; O 1.65 0.40 2.21; O -2.22 1.46 0.94; O 2.23 -1.86 -0.27; Ga 2.49 1.64 -0.76; Ga -2.99 1.25 -0.70; Ga 0.66 1.89 2.69", "imaginary_wavenumber_cm⁻¹": 872}, "end": {"hydrogen_is": "a hydroxyl", "hydrogen": [{"nearest_O_Å": 1.01, "next_O_Å": 1.59, "between_those_O_Å": 2.6, "nearest_O's_metals": "Ga at 1.88 Å (4 O), Zn at 2.13 Å (4 O), Zn at 2.18 Å (5 O)", "Bader_charge_e": 0.62}]}, "end_over_the_start_eV": {"r²SCAN": 0.26, "HSE06": 0.25, "DD-PBE0": 0.26, "HISS": 0.28, "HSE06, relaxed": 0.25}, "barrier_eV": {"r²SCAN": 0.91, "HSE06": 0.98, "DD-PBE0": 1.02, "HISS": 1.12, "HSE06, relaxed": 0.99}, "barrier's_range_across_methods": {"eV": 0.21, "percent_of_their_mean": 20}, "zero-point_change_eV": -0.14, "other_saddles_that_slow_it": [{"over_r²SCAN's_highest_eV": {"r²SCAN": -0.07, "HSE06": -0.1, "DD-PBE0": -0.11, "HISS": -0.12}, "imaginary_wavenumber_cm⁻¹": 59, "zero-point_change_eV": -0.03, "prefactor_THz": {"100 °C": 5.6, "250 °C": 4.3, "400 °C": 3.6}}], "rates": {"100 °C": {"prefactor_THz": 280.0, "log10_of_the_rate_per_second": {"r²SCAN": 1.3, "HSE06": 0.6, "DD-PBE0": 0.2, "HISS": -1.0, "HSE06, relaxed": 0.5}, "range_in_decades": 2.3, "H's_rate_over_D's": 1.8}, "250 °C": {"prefactor_THz": 72.0, "log10_of_the_rate_per_second": {"r²SCAN": 4.4, "HSE06": 3.9, "DD-PBE0": 3.6, "HISS": 2.8, "HSE06, relaxed": 3.8}, "range_in_decades": 1.7, "H's_rate_over_D's": 1.6}, "400 °C": {"prefactor_THz": 36.0, "log10_of_the_rate_per_second": {"r²SCAN": 6.1, "HSE06": 5.7, "DD-PBE0": 5.5, "HISS": 4.8, "HSE06, relaxed": 5.7}, "range_in_decades": 1.3, "H's_rate_over_D's": 1.5}}, "notes": ["Its rates, and H's over D's (in r²SCAN), count the other saddle given too, while the barrier and the prefactor beside them are those of r²SCAN's highest alone. A height over it is from single points at both saddles, as the search left them, with spin tested only at a narrow gap. Relaxed HSE06 takes HSE06's."]}]}, {"charge": "−1", "start": {"hydrogen_is": "H on metal", "hydrogen": [{"nearest_O_Å": 2.403, "its_metals": "Ga at 1.56 Å (3 O), Zn at 2.08 Å (4 O)", "Bader_charge_e": -0.41}]}, "search": "22 relaxations at neighbouring places, 23 NEBs and 37 saddles", "hops": [{"hop": "H moves among the metals", "saddles_on_the_way": 1, "H_moves_Å": [1.7], "film's_change": {"furthest_move": "O by 1.42 Å", "move_over_0.5_Å": "3 O and 1 Zn", "bonds_broken": "2 In–O and 2 Zn–O", "bonds_made": "1 Ga–O and 2 Zn–O"}, "saddle": {"its_unstable_mode_moves_most": "H", "hydrogen": [{"nearest_O_Å": 2.532, "its_metals": "Ga at 1.62 Å (4 O)", "Bader_charge_e": -0.43}], "atoms_within_3.5_Å_of_the_moving_H_xyz": "H 0.00 0.00 0.00; Ga -0.87 1.31 0.38; O 0.15 1.25 2.20; Zn 0.41 -2.21 1.18; O -0.44 1.87 -1.68; O -2.56 0.50 0.54; O 2.41 1.54 0.28; Zn 2.88 -0.30 -0.42; O -0.65 -1.88 -2.18; In -0.80 0.14 -2.85; Zn 1.30 2.40 -1.19; O 2.27 -1.93 0.54; O -1.51 -2.37 1.15; Zn -1.81 -2.48 -0.73; O 2.27 -0.18 -2.29; Ga 2.00 1.51 2.09; Zn -2.54 -0.94 1.93", "imaginary_wavenumber_cm⁻¹": 123}, "end": {"hydrogen_is": "H on metal", "hydrogen": [{"nearest_O_Å": 2.569, "its_metals": "Zn at 1.63 Å (4 O), Ga at 2.13 Å (4 O)", "Bader_charge_e": -0.45}]}, "end_over_the_start_eV": {"r²SCAN": 0.35, "HSE06": 0.41, "DD-PBE0": 0.45, "HISS": 0.58, "HSE06, relaxed": 0.41}, "barrier_eV": {"r²SCAN": 0.6, "HSE06": 0.69, "DD-PBE0": 0.74, "HISS": 0.91, "HSE06, relaxed": 0.69}, "barrier's_range_across_methods": {"eV": 0.31, "percent_of_their_mean": 43}, "zero-point_change_eV": -0.08, "rates": {"100 °C": {"prefactor_THz": 97.0, "log10_of_the_rate_per_second": {"r²SCAN": 5.9, "HSE06": 4.7, "DD-PBE0": 4.0, "HISS": 1.7, "HSE06, relaxed": 4.7}, "range_in_decades": 4.2, "H's_rate_over_D's": 1.2}, "250 °C": {"prefactor_THz": 62.0, "log10_of_the_rate_per_second": {"r²SCAN": 8.0, "HSE06": 7.2, "DD-PBE0": 6.7, "HISS": 5.0, "HSE06, relaxed": 7.2}, "range_in_decades": 3.0, "H's_rate_over_D's": 1.1}, "400 °C": {"prefactor_THz": 51.0, "log10_of_the_rate_per_second": {"r²SCAN": 9.2, "HSE06": 8.5, "DD-PBE0": 8.2, "HISS": 6.9, "HSE06, relaxed": 8.5}, "range_in_decades": 2.3, "H's_rate_over_D's": 1.1}}}, {"hop": "from H on metal to a hydroxyl", "saddles_on_the_way": 1, "H_moves_Å": [2.19], "film's_change": {"furthest_move": "Zn by 0.31 Å"}, "saddle": {"its_unstable_mode_moves_most": "H", "hydrogen": [{"nearest_O_Å": 1.252, "next_O_Å": 2.67, "between_those_O_Å": 3.58, "nearest_O's_metals": "Zn at 1.94 Å (4 O), In at 2.12 Å (5 O), In at 2.19 Å (6 O)", "Bader_charge_e": 0.13}], "atoms_within_3.5_Å_of_the_moving_H_xyz": "H 0.00 0.00 0.00; O 0.37 0.31 -1.15; Ga -0.44 -0.24 1.71; Zn 1.83 0.72 0.06; In -0.42 -1.54 -1.81; O -1.36 1.49 1.74; Zn -0.56 2.79 0.51; O 1.35 2.45 0.85; O -2.42 -1.18 -1.32; O -2.07 -1.16 1.89; In -0.20 1.75 -2.69; O 2.94 -0.20 1.46; O 0.65 -0.64 3.30; O 0.01 -3.35 -0.90", "imaginary_wavenumber_cm⁻¹": 1101}, "end": {"hydrogen_is": "a hydroxyl", "hydrogen": [{"nearest_O_Å": 0.974, "next_O_Å": 2.52, "between_those_O_Å": 3.37, "nearest_O's_metals": "Zn at 2.02 Å (4 O), In at 2.20 Å (5 O), In at 2.20 Å (6 O)", "Bader_charge_e": 0.56}], "trapped_electrons": {"of_the_highest_filled_level": "Ga with 3 O has 27% (and gains 0.88 e), Zn with 4 O has 12% (and gains 0.15 e)", "closest_of_those_metals": "Ga–Zn at 2.55 Å, against 2.96 in the perfect film"}}, "end_over_the_start_eV": {"r²SCAN": 0.66, "HSE06": 0.67, "DD-PBE0": 0.73, "HISS": 0.95, "HSE06, relaxed": 0.66}, "barrier_eV": {"r²SCAN": 1.04, "HSE06": 1.09, "DD-PBE0": 1.15, "HISS": 1.33, "HSE06, relaxed": 1.09}, "barrier's_range_across_methods": {"eV": 0.3, "percent_of_their_mean": 26}, "zero-point_change_eV": -0.09, "rates": {"100 °C": {"prefactor_THz": 190.0, "log10_of_the_rate_per_second": {"r²SCAN": 0.3, "HSE06": -0.4, "DD-PBE0": -1.2, "HISS": -3.7, "HSE06, relaxed": -0.4}, "range_in_decades": 4.0, "H's_rate_over_D's": 3.3}, "250 °C": {"prefactor_THz": 68.0, "log10_of_the_rate_per_second": {"r²SCAN": 3.9, "HSE06": 3.3, "DD-PBE0": 2.8, "HISS": 1.0, "HSE06, relaxed": 3.4}, "range_in_decades": 2.9, "H's_rate_over_D's": 2.2}, "400 °C": {"prefactor_THz": 44.0, "log10_of_the_rate_per_second": {"r²SCAN": 5.9, "HSE06": 5.5, "DD-PBE0": 5.1, "HISS": 3.7, "HSE06, relaxed": 5.5}, "range_in_decades": 2.2, "H's_rate_over_D's": 1.8}}, "notes": ["At the end, in r²SCAN, the highest filled level lies over the conduction edge or within 0.3 eV of it, so in a larger cell the band may take its electrons."]}]}], "note_on_the_runs": "A run of rough relaxations has up to four, with the time of all and the steps of the longest.", "run_times": ["rough r²SCAN relaxations of a search, in our DFT code, 11 runs (155 atoms): 145 to 511 s each on 8 vCPUs (AMD EPYC).", "rough r²SCAN bands, with their saddles and descents, in our DFT code, 60 runs (155 atoms): 99 to 2,684 s each on 8 vCPUs (AMD EPYC, Intel Xeon).", "r²SCAN saddle search and single point, in our DFT code, 5 runs (155 atoms): 178 to 261 s each on 8 vCPUs (AMD EPYC).", "single points in HSE06, DD-PBE0, HISS, with the search for lower states, in our DFT code, 8 runs (155 atoms): 35 to 75 s each on one H200.", "HSE06 saddle search and single point, in our DFT code, 4 runs (155 atoms): 24 to 35 s each on one H200.", "r²SCAN relaxation and single point, in our DFT code, 5 runs (155 atoms): 174 to 254 s each on 8 vCPUs (AMD EPYC).", "HSE06 relaxation and single point, in our DFT code, 4 runs (155 atoms): 20 to 31 s each on one H200.", "the whole cell's rough r²SCAN force constants, by finite differences, in our DFT code, 6 runs (155 atoms): 137 to 149 s each on one H200.", "single points in HSE06, DD-PBE0, HISS, with the search for lower states, in our DFT code, 2 runs (155 atoms): 42 to 72 s each on one H100.", "HSE06 saddle search and single point, in our DFT code (155 atoms): 48 s on one H100.", "HSE06 relaxation and single point, in our DFT code (155 atoms): 30 s on one H100.", "the whole cell's rough r²SCAN force constants, by finite differences, in our DFT code, 2 runs (155 atoms): 164 to 179 s each on one H100.", "single points in r²SCAN, HSE06, DD-PBE0, HISS, with the search for lower states, in our DFT code, 2 runs (155 atoms): 39 to 70 s each on one H100."]}